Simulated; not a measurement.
{"formula": "Ca6Ni2Bi", "space_group": "Immm", "property": "Bader charges", "method": {"name": "r²SCAN, with Bader's analysis of the density", "program": "our DFT code", "known_error": "In our tests on over 100 crystals, our DFT code's and VASP's mean charges of an element differed by 0.01 e in the median, and by about 0.3 e at most, in perchlorates, where our DFT code's match a calculation with all the electrons."}, "notes": ["Sites are numbered by element in the order of the structure's list, and are given only where an element's atoms differ by 0.05 e or more.", "A Bader charge is not an oxidation state: in a salt it's usually smaller, and in an alloy it also counts how the atoms share the space.", "Our own script averages the atoms' charges, and gives any maximum of the density on a bond between two like atoms of a non-metal or metalloid to those atoms.", "Electrons between the atoms, as in an electride, count as an atom's unless the density has a maximum there.", "The values leave out spin–orbit coupling."], "values": {"mean_charges_e": {"Ca": 1.18, "Ni": -1.91, "Bi": -2.21}, "charges_of_unlike_sites_e": {"Ni1": -1.77, "Ni2": -2.05, "Bi1": -2.32, "Bi2": -2.11}, "mean_basin_volumes_Å3": {"Ca": 18.2, "Ni": 35.5, "Bi": 60.9}, "electrons_outside_the_atoms_per_formula_unit": 1.05}, "structure": {"cell": {"a": 9.738, "b": 10.208, "c": 10.404}, "sites": [["Ca", "8l", 0, 0.2829, 0.2255], ["Ca", "8m", 0.1971, 0, 0.1768], ["Ca", "8n", 0.2934, 0.3169, 0], ["Ni", "4g", 0, 0.1112, 0], ["Ni", "4i", 0, 0, 0.3908], ["Bi", "2b", 0, 0.5, 0.5], ["Bi", "2d", 0.5, 0, 0.5]], "relaxed_in": "r²SCAN", "starting_structure": "a calculated one from the Alexandria database"}, "ground_state": {"method": "r²SCAN", "program": "our DFT code", "energy_above_hull_meV_per_atom": 64, "magnetic_order": "none"}, "notes_on_the_results": {"notes": ["The density has maxima away from the nuclei, whose 1.05 electrons per formula unit belong to no atom.", "The basins leave out 7% of the cell, where the density is under 0.001 electrons per bohr³ or belongs to no atom."]}, "run_times": {"this_property": ["Our DFT code, r²SCAN single point with Bader charges (18 atoms, 192 k-points): 19 s on 16 vCPUs (AMD EPYC)."]}}